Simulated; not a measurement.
{"formula": "Sr6N3BrF2", "space_group": "P-3m1", "property": "effective masses", "method": {"name": "r²SCAN without spin–orbit coupling or phonons, as the bare bands' conductivity masses, averaged over each edge's carriers at 300 K", "program": "The DFT code and BoltzTraP2 26.3.1", "known_error": "We have no test on bands as narrow as its holes', whose masses depend strongly on the functional, and whose real carriers often hop as small polarons, while in our tests the electrons' masses of 12 semiconductors were 8% off HSE06's."}, "notes": ["A carrier's mass is the harmonic mean over directions.", "The distance to the next band is the least at one k-point, among the states within 0.1 eV of the edge.", "Values are capped at 50 mₑ. A heavier mass is only rough, and the interpolation's noise can make it far too light.", "The remaining notes are on the crystal's structure and ground state.", "The gap in r²SCAN is typically 20 to 30% too narrow, by our tests."], "structure": {"cell": {"a": 3.828, "c": 19.527}, "sites": [["Sr", "2c", 0, 0, 0.2402], ["Sr", "2d", "1/3", "2/3", 0.0693], ["Sr", "2d", "1/3", "2/3", 0.6212], ["N", "1a", 0, 0, 0], ["N", "2d", "1/3", "2/3", 0.3095], ["Br", "1b", 0, 0, 0.5], ["F", "2d", "1/3", "2/3", 0.8452]], "relaxed_in": "r²SCAN", "starting_structure": "a calculated one, made by putting other elements into a structure from the Materials Project or the Crystallography Open Database and relaxing it with the learned potential PET-OMat"}, "values": {"electron_mass_mₑ": 0.42, "electron_masses_by_direction_mₑ": {"in the ab plane": 0.39, "along c": 0.5}, "electron_density_of_states_mass_mₑ": 0.4, "effective_density_of_conduction_states_at_300_K_per_cm3": 6.3e+18, "conduction_bottom_at": "Γ", "distance_to_the_next_conduction_band_eV": 0.4, "hole_mass_mₑ": 10, "hole_masses_by_direction_mₑ": {"in the ab plane": 6.9, "along c": "over 50"}, "hole_density_of_states_mass_mₑ": 19, "effective_density_of_valence_states_at_300_K_per_cm3": 2.1e+21, "valence_top_at": "M", "distance_to_the_next_valence_band_eV": 0.0}, "ground_state": {"method": "r²SCAN", "program": "dft", "energy_above_hull_meV_per_atom": 6, "magnetic_order": "none"}, "notes_on_the_results": {"notes": ["Holes, whose edge lies at M: 6.90 mₑ in the ab plane and 140 along c, with a harmonic mean of 10.1. Their density-of-states mass, with all bands and valleys, is 18.9 mₑ. At the edge's own wavevector, the next band lies 0.03 eV lower. Among the states within 0.1 eV of the edge, that vertical distance falls to zero."]}, "run_times": {"this_property": ["r²SCAN single point with band energies, 4 runs (12 atoms, 36 k-points): from 9 s (bands at 3 k-points) to 29 s (bands at 65 k-points) on 4 vCPUs (Intel Xeon), summing to 67 s.", "r²SCAN single point with band energies, 3 runs (12 atoms, 36 k-points): from 7 s (bands at 147 k-points) to 12 s (bands at 320 k-points) on 16 vCPUs (AMD EPYC), summing to 29 s.", "BoltzTraP2, band interpolation and Boltzmann transport (12 atoms, 11 bands, 217 irreducible k-points): 20 s on 4 vCPUs (AMD EPYC).", "Together these used 14 vCPU-minutes."]}}